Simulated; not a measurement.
{"formula": "Ba2ZnUO6", "space_group": "Fm-3m", "property": "large polarons", "method": {"name": "r²SCAN, by Fröhlich's model and Feynman's solution of it, from the band masses, the Born charges and the vibrations at Γ", "program": "dft", "known_error": "In our tests on six simple semiconductors and halides, the electrons' coupling lay within 20% of the value that follows from measurements in five (listed by Devreese, arXiv:cond-mat/0004497) and was half of it in CuCl (whose measured phonon we took from memory), and holes, edges of d or f bands and compounds of Pb, Bi or Po weren't tested."}, "notes": ["Spin–orbit coupling is left out. Where an edge is made of the levels of U, other than s levels, it can change that carrier's mass severalfold, and the other values change with the mass.", "Masses are in electron masses, at the polar phonons' energy from each band edge, and α is the Fröhlich coupling. The model leaves out short-range forces, which can trap a carrier whatever its α.", "Here k is in the reciprocal vectors of the cell that is given.", "The remaining notes are on the crystal's structure and ground state.", "Where empty 5f levels set the gap, that in r²SCAN can be far narrower than a hybrid functional's, and we haven't tested it against measurement.", "With spin–orbit coupling a gap in r²SCAN is usually too narrow, so it needn't be nearer the real one than the gap without."], "caution": "Some of these results are doubtful; see the notes after them.", "structure": {"cell": {"a": 8.398}, "sites": [["Ba", "8c", 0.25, 0.25, 0.25], ["Zn", "4a", 0, 0, 0], ["U", "4b", 0.5, 0.5, 0.5], ["O", "24e", 0.2523, 0, 0]], "relaxed_in": "r²SCAN", "starting_structure": "a calculated one from the Materials Project"}, "values": {"electron_frohlich_coupling": null, "electron_polaron_binding_meV": null, "electron_polaron_mass_m_e": null, "hole_frohlich_coupling": null, "hole_polaron_binding_meV": null, "hole_polaron_mass_m_e": null, "mean_longitudinal_polar_phonon_meV": null}, "ground_state": {"method": "r²SCAN", "program": "dft", "energy_above_hull_meV_per_atom": 5, "magnetic_order": "none"}, "notes_on_the_results": {"notes": ["A vibration at Γ is too near zero to tell whether the crystal would distort. It lies at 23i cm⁻¹, and its kinetic energy is 100% O.", "ε∞ is 4.51. What follows is for the undistorted crystal, and leaves out any vibration that stays imaginary with the long wave's own field. By the others, 1/ε∞ − 1/ε₀, as a mean over directions, is 0.175. The longitudinal polar modes that screen most lie between 25 and 82 meV. One mean stands for them only roughly. Of all this, only ε∞ counts as a value.", "Electrons, at L: the conductivity mass is 63, and α uses ⟨√m⟩² = 68. Summed over the polar modes, α is 24.61, and with a mean phonon of 51 meV the length √(ħ/2mω) is 1.0 Å. The polaron is bound by 3400 meV, and its mass is 580000. By direction and band, the masses run from about 50 to 150 or more, so one mass stands for them only roughly. The polaron's binding and mass are unsure, since so strongly coupled a carrier may well trap itself and hop, which a large polaron's model doesn't describe. None of these numbers for the electrons counts as a value, since the crystal may distort, and since in r²SCAN another valley at X, or a flat stretch of the band, lies within 0.05 eV of their edge, and the model leaves that out.", "Holes, at L: the conductivity mass is 1.7, and α uses ⟨√m⟩² = 2.3, over 2 bands. Summed over the polar modes, α is 4.48, and with a mean phonon of 51 meV the length √(ħ/2mω) is 5.8 Å. The polaron is bound by 242 meV, and its mass is 7.7. With the band's anisotropy, the coupling is taken to add to the polaron's mass as α = 5.23 would in a round band. The bands' mixing, which is left out, would make the polaron heavier. By direction and band, the masses run from about 0.66 to 14 or more, so one mass stands for them only roughly. So heavy a carrier, with so short a length, may really be a small polaron, which this model doesn't describe. None of these numbers for the holes counts as a value, since the crystal may distort, and since in r²SCAN another valley at a point near k = (0.54, 0.54, 0), or a flat stretch of the band, lies within 0.05 eV of their edge, and the model leaves that out."]}, "run_times": {"this_property": ["r²SCAN DFPT Γ-point phonons, permittivity and Born charges with their ground state (10 atoms, 5×5×5 k-mesh, 6×6×6 k-mesh for the field's response in a reduced basis, 10×10×10 k-mesh for the sum of the electric susceptibility): 2.1 min on 16 vCPUs (AMD EPYC).", "r²SCAN single point with band energies, 5 runs (10 atoms, 4×4×4 k-mesh): from 7 s (bands at 9 k-points) to 10 s (bands at 35 k-points) on 4 vCPUs (AMD EPYC), summing to 41 s.", "Together these used 37 vCPU-minutes."]}}